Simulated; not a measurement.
{"formula": "YbPtSn", "space_group": "P-62m", "property": "plasma frequency and Fermi velocity", "method": {"name": "r²SCAN", "program": "The DFT code and BoltzTraP2 26.3.1", "known_error": "In our tests on 28 metals, its plasma frequencies missed the measured ones by 13% in the median and were mostly too high, most of all in the magnets Fe and FeSn, at 1.7 and 2.6 times the measured."}, "notes": ["BoltzTraP2 interpolated the bands from 240 irreducible k-points. The sums over the Fermi surface are at 300 K, without spin–orbit coupling. The plasma frequency is Drude's, unscreened. All electrons are taken to have one mean free path λ, which isn't calculated. Correlations that make electrons heavier are left out.", "The remaining notes are on the crystal's structure and ground state.", "A real form can lie above another if it is made at high pressure or temperature. DFT can also misrank two forms, as r²SCAN puts rutile above anatase, and hcp Co above bcc.", "r²SCAN binds trivalent Yb too weakly, by about 0.6 eV for each Yb atom beyond its usual error, and divalent YbCl₂ by 0.4, in our tests against measurement. It also puts Yb's filled 4f levels too high, which narrows the gap of a compound of divalent Yb or closes it."], "caution": "The crystal's structure or ground state is in some doubt; see the notes after the results.", "values": {"plasma_frequency_eV": 3.09, "rms_fermi_velocity_1e5_m_per_s": 2.73, "resistivity_times_mean_free_path_1e-16_ohm_m2": 15.4, "lowest_plasma_frequency_eV": 2.8, "highest_plasma_frequency_eV": 3.61, "resistivity_times_mean_free_path_along_best_axis_1e-16_ohm_m2": 12.1, "resistivity_times_mean_free_path_along_worst_axis_1e-16_ohm_m2": 17.8}, "structure": {"cell": {"a": 7.455, "c": 4.025}, "sites": [["Yb", "3f", 0.4071, 0, 0], ["Pt", "1a", 0, 0, 0], ["Pt", "2d", "1/3", "2/3", 0.5], ["Sn", "3g", 0.7403, 0, 0.5]], "relaxed_in": "r²SCAN", "starting_structure": "a calculated one from the Materials Project"}, "ground_state": {"method": "r²SCAN", "program": "dft", "energy_above_hull_meV_per_atom": 15, "magnetic_order": "none"}, "notes_on_the_results": {"notes": ["The plasma frequency is 2.80 eV in the ab plane and 3.61 along c, with a root mean square of 3.09. On their own k-mesh, these sums have 1.05 states per eV and atom at the Fermi level.", "The resistivity times λ is 17.8 × 10⁻¹⁶ Ω m² in the ab plane and 12.1 along c, with a harmonic mean of 15.4.", "The remaining notes are on the crystal's structure and ground state.", "The crystal lies 15 meV per atom above another structure of this formula, one built by analogy with a form of YPtSn, in space group Pnma.", "Spin–orbit coupling takes the ground state's density of states at the Fermi level from 1.10 to 1.98 per eV per atom. So large a change may come from a sharp peak, and is then unreliable."]}, "run_times": {"this_property": ["r²SCAN single point with band energies, 2 runs (9 atoms, 270 k-points): 55 s (bands at 56 k-points) and 74 s (bands at 108 k-points) on 4 vCPUs (AMD EPYC).", "r²SCAN single point with band energies, 3 runs (9 atoms, 270 k-points): from 41 s (bands at 240 k-points) to 55 s (bands at 320 k-points) on 16 vCPUs (AMD EPYC), summing to 2.4 min.", "BoltzTraP2, band interpolation and Boltzmann transport, 3 runs (9 atoms, 25 bands): from 11 s (108 irreducible k-points) to 14 s (240 irreducible k-points) on 4 vCPUs (Intel Xeon), summing to 37 s.", "Together these used 50 vCPU-minutes."]}}